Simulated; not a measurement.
{"reaction": "[MoO₂(OH)₂(H₂O)] + H₂O₂ ⇌ [MoO₂(O₂)(H₂O)₂] + H₂O", "what": "Exchange of hydroxide, oxide or water for H₂O₂, to give Mo(VI) with 1 × peroxide, at a net charge of 0", "ligand": {"name": "peroxide", "as_a_neutral_molecule": "H₂O₂", "SMILES_without_its_movable_protons,_and_with_its_donors_numbered": "[O-:1][O-:2]"}, "about": "An equilibrium in water at 25 °C and infinite dilution, of the sort that decides what wet etches, cleans and polishes dissolve and keep in solution. A complex here has one central atom, and is given in its lowest form found, with whatever number of bound waters that has. Ions and ligands are crossed to fill series, so many of these species would really precipitate, polymerise or react further, or form too slowly to be seen, and none of that is considered.", "series": ["Exchange of hydroxide, oxide or water for H₂O₂, to give M(VI) with 1 × peroxide, at a net charge of 0", "Exchange of hydroxide, oxide or water for L, with a charge of 0, to give Mo(VI) with 1 × L, at a net charge of 0", "Exchange of hydroxide, oxide or water for H₂O₂, to give Mo(VI) with n × peroxide, at a net charge of 0", "Exchange of hydroxide, oxide or water for H₂O₂, to give Mo(VI) with 1 × peroxide, at a net charge of q"], "method": {"solvent": "There are two models of the water, both inside a continuum. The fuller one gives each solute 12 explicit outer waters, beyond any that are bound to its centre. The other has no outer waters. The continuum has no hydrogen bonds, and hydrates small or highly charged ions too weakly, so without outer waters a reaction that neutralises charge is often too favourable by many powers of ten.", "structures": "The learned potential OrbMol-v2, with a cheap continuum and corrections from DFT, searched the number of bound waters, the donors, the protons' places, the shape and the conformation. The lowest forms were then relaxed in B3LYP-D4 by PySCF, in C-PCM water with SMD's radii, with def2-SVP on H to F, def2-TZVP on heavier atoms (less the main groups' f functions), and diffuse functions on N, chalcogens and halogens. They were ranked by their free energy in ωB97M-V, the main method, less 8 kJ/mol for each bound water, which is our estimate of its gain from outer waters. The lowest was given outer waters, as were any close second and any likely form with one or two more bound waters, which may last only among outer ones. The lowest of those was then taken, by that method and the potential's vibrations, or by DFT's own where those were in doubt. It's used in every method. The model with no outer waters uses the form from which that cluster was begun, which needn't be its own lowest. Except under its clusters, a species is described below as it is with no outer waters.", "outer_waters": "The learned potential searched about 250 arrangements of the outer waters on that form, and B3LYP-D4 relaxed the whole of the likeliest cluster in which the solute keeps its protons and ligands. Its vibrations are from one-sided differences of DFT's forces, less the potential's estimate of their anharmonic error. A solute X has the chemical potential of X(H₂O)₁₂, less that of (H₂O)₁₂ at a twelfth of the liquid's concentration. One minimum so stands for the liquid's many arrangements. Bound waters may come off as it relaxes, which leaves more than 12 outer ones, and those further ones are subtracted at water's own chemical potential. The solute's conformation isn't searched again among the waters, so it may keep an inner hydrogen bond that they would really open. A free ligand, or an ion with only water's ligands, usually has the mean of two or three independent searches. Any CCSD(T) value with outer waters is ωB97M-V's, plus what CCSD(T) changes in the reaction without them, in which each proton is for this counted as H₃O⁺ less H₂O. There is none if a species has another form among the waters.", "free_energies": "All methods share the terms for nuclear motion: a rigid rotor with B3LYP-D4's unscaled harmonic vibrations, from differences of its forces, with Grimme's free-rotor entropy for modes under about 100 cm⁻¹. Small imaginary wavenumbers, which waters' nearly free turns often give, count as real. The terms include the spin's multiplicity and the symmetry number, which for a complex and its clusters is that of its donors on the nearest ideal polyhedron, halved if it's chiral and its ligand isn't. A linear complex has the whole molecule's, if that is larger. Other forms, conformers and orbital degeneracy aren't counted. Solutes are at 1 mol/L, and water is the pure liquid.", "stand_ins": "So it searched again, with a closed-shell element standing in for the centre, for the outer waters of [MoO₂(OH)₂(H₂O)], and for the outer waters of [MoO₂(O₂)(H₂O)₂]. DFT relaxed both results with the real element, and the second was taken if it was clearly lower or a new form.", "energies": "Final energies are single points by PySCF, in the def2-TZVPD basis with density fitting, in SMD's continuum of water at 25 °C, with SMD18's radii for Br and I and at least 2 Å for each metal. Elements past Kr have def2's scalar-relativistic core potentials, and there is no other relativity, no spin–orbit coupling and no counterpoise correction. The second continuum is C-PCM, with 1.2 times the van der Waals radii (1.32 Å for H, and at least 2.4 Å for metals) and no surface tensions. The values in a vacuum are on the same structures. There most ions with two or more negative charges don't bind their last electrons, which only the basis holds in. CCSD(T) is a composite estimate of its basis limit in a vacuum, with ωB97M-V's solvation energy added: Hartree–Fock in quadruple zeta, MP2's correlation extrapolated from triple and quadruple zeta (both by PySCF), and Psi4's DLPNO-CCSD(T) less its local MP2 in triple zeta, with its normal cut-offs, but for a tight one on pairs and looser ones on triples. The bases are jun-cc-pV(n+d)Z for H, B to F and Al to Cl, cc-pwCVnZ for the d block, and aug-cc-pwCVnZ less its highest diffuse shell for the heavier p block, with core potentials from Cu on. The d block's outer cores and the heavier p block's d shells are correlated, and other cores are frozen. On 14 small reactions of ours, the local approximation was 0.014 eV (0.6% of their mean size) from canonical CCSD(T) on average, and at most 0.04 eV (3%), and bound every complex a little too weakly. The local approximation can err more for a metal's oxo ions than for other species. On seven such reactions it was within 0.04 eV of canonical CCSD(T) for four, and off by 1.0, 2.2 and 2.3 powers of ten for the rest, the last being for HMnO₄'s pKa with no outer waters, which it puts at −2.0 against the canonical −4.3 (about 50% off).", "water": "With outer waters, a water molecule's chemical potential is the step from (H₂O)₁₂ to (H₂O)₁₃, by the means of about 16 searches of each. Without them, it's that of one molecule in the continuum, at 55.34 mol/L.", "properties": "Charges, spins and Wiberg's bond orders are of ωB97M-V's orbitals in SMD, in intrinsic atomic orbitals that are built on the free atoms' Hartree–Fock orbitals. The frontier levels are that calculation's too, where the lowest empty one is often a diffuse state, and the dipole is about the centre of mass.", "tests": "Of 464 species that were searched again with twice the starts, 13 came out over 14 kJ/mol lower with outer waters, which is 2.5 powers of ten in a constant, and 13 as much higher. The largest fall was 25 kJ/mol. Of 925 searches of outer waters on ions that had several, 1 ended over 25 kJ/mol above their middle one, or the lower of two. Such a stray is left out, but wouldn't be noticed in a complex with a ligand, which nearly always has only one. In 189 reactions with no outer waters, ωB97M-V/def2-QZVPPD was 2.9 kJ/mol from the main method on average (4.2% of their free energies' mean size). In 189 reactions with no outer waters, ωB97M-V by Psi4 was 0.9 kJ/mol from the main method on average (1.3% of their free energies' mean size).", "runs": "The runs below include those on rival forms, whose warnings needn't apply to the forms that are used."}, "results": [{"model": "with 12 outer waters", "equation": "[MoO₂(OH)₂(H₂O)] + H₂O₂ ⇌ [MoO₂(O₂)(H₂O)₂] + H₂O", "known_error": "We found too few measured constants of this sort to check it. As a rough guide, this is the check of our binding constants. Against 553 binding constants that were measured, or follow from measured constants, ωB97M-V's values with 12 outer waters were 2.5 powers of ten off on average (50% of their mean size), with a mean error of +1.8.", "scatter": "Independent searches of one solute's outer waters scatter by about 6 kJ/mol, which here is a standard deviation of about 1.4 in the value.", "log₁₀ K of exchange": {"ωB97M-V": 6.1, "PBE0-D3(BJ)": 6.4, "r²SCAN-D4": 7.5, "CCSD(T)": 8.2}, "agreement": "The 4 methods agree in sign, and span 2.1, or 34% of ωB97M-V's value. They share the structures and the model of the water, whose errors aren't in that spread."}, {"model": "with no outer waters", "equation": "[MoO₂(OH)₂(H₂O)] + H₂O₂ ⇌ [MoO₂(O₂)(H₂O)₂] + H₂O", "known_error": "We found too few measured constants of this sort to check it. As a rough guide, this is the check of our binding constants. Against 553 binding constants that were measured, or follow from measured constants, ωB97M-V's values with no outer waters were 9.3 powers of ten off on average (185% of their mean size), with a mean error of +9.3.", "log₁₀ K of exchange": {"ωB97M-V": 0.3, "PBE0-D3(BJ)": 0.7, "r²SCAN-D4": 2.7, "LC-ωPBE-D3(BJ)": 0.0, "CCSD(T)": 2.5}, "agreement": "The 5 methods agree in sign, and span 2.7. They share the structures and the model of the water, whose errors aren't in that spread.", "in_another_continuum": {"ωB97M-V in C-PCM": -0.7}}], "free_energy's_parts_kJ_per_mol": {"ωB97M-V energy in a vacuum": -9.5, "ωB97M-V SMD solvation": -14.1, "B3LYP-D4 nuclear motion, with spin and symmetry": 21.7, "total with no outer waters": -1.9, "ωB97M-V change to the model with outer waters": -32.8, "total with 12 outer waters": -34.7}, "species": [{"species": "[MoO₂(OH)₂(H₂O)]", "spin": "singlet", "coordination_number": 5, "shape": "distorted trigonal bipyramidal", "opposite_each_other": ["H₂O and O"], "bonds_to_the_centre": [{"donor": "O", "B3LYP-D4_lengths_Å": [1.7, 1.703], "ωB97M-V_bond_orders": [1.75, 1.68]}, {"donor": "OH", "B3LYP-D4_lengths_Å": [1.896, 1.897], "ωB97M-V_bond_orders": [0.8, 0.8]}, {"donor": "H₂O", "B3LYP-D4_lengths_Å": [2.483], "ωB97M-V_bond_orders": [0.14]}], "ωB97M-V_charges_e": {"Mo": 1.93, "O, on average": -0.63, "OH, on average": -0.39, "H₂O": 0.1}, "most_positive_proton": {"on": "O", "ωB97M-V_charge_e": 0.43, "B3LYP-D4_bond_length_Å": 0.971}, "ωB97M-V_levels_eV": {"highest filled": -11.196, "lowest empty": 0.038}, "ωB97M-V_dipole_D": 10.47, "ωB97M-V_SMD_solvation_energy_kJ_per_mol": -120.3, "CCSD_T1_diagnostic": 0.0241, "B3LYP-D4_zero_point_energy_kJ_per_mol": 149.5, "symmetry_number": 1, "searched": {"relaxations by the learned potential": 264, "constitutions ranked by DFT": 19, "forms that DFT began to relax": 7}, "other_forms": [{"form": "[MoO₂(OH)₂]", "spin": "singlet", "shape": "tetrahedral", "donors": {"O": 2, "OH": 2}, "free_energy_above_it_with_no_outer_waters_kJ_per_mol": {"ωB97M-V": -6.1, "PBE0-D3(BJ)": -9.2, "r²SCAN-D4": -2.3, "LC-ωPBE-D3(BJ)": -9.4}}, {"form": "[MoO₂(OH)₂(H₂O)₂]", "spin": "singlet", "shape": "octahedral", "donors": {"O": 2, "OH": 2, "H₂O": 2}, "free_energy_above_it_with_no_outer_waters_kJ_per_mol": {"ωB97M-V": 10.7, "PBE0-D3(BJ)": 14.3, "r²SCAN-D4": 7.0, "LC-ωPBE-D3(BJ)": 12.9}}], "forms_compared_with_outer_waters": {"about": "Each is from its own search, and as DFT left it. Their free energies are by ωB97M-V and the learned potential's vibrations, and are unsure by about 10 kJ/mol. ", "forms": [{"form": "[MoO₂(OH)₂(H₂O)]", "spin": "singlet", "shape": "trigonal bipyramidal", "donors": {"O": 2, "OH": 2, "H₂O": 1}, "free_energy_kJ_per_mol": 0}, {"form": "[MoO₂(OH)₂(H₂O)₂]", "spin": "singlet", "shape": "octahedral", "donors": {"O": 2, "OH": 2, "H₂O": 2}, "free_energy_kJ_per_mol": 9}]}, "its_clusters_with_outer_waters": [{"hydrogen_bonds_given_to_the_outer_waters": 4, "hydrogen_bonds_taken_from_them": 5, "ωB97M-V_charge_on_them_e": 0.09, "B3LYP-D4_bonds_to_the_centre_Å": {"O": [1.704, 1.709], "OH": [1.871, 1.904], "H₂O": [2.471]}, "ωB97M-V_chemical_potential_less_that_with_no_outer_waters_kJ_per_mol": 11.8}, {"hydrogen_bonds_given_to_the_outer_waters": 4, "hydrogen_bonds_taken_from_them": 5, "ωB97M-V_charge_on_them_e": 0.13, "B3LYP-D4_bonds_to_the_centre_Å": {"O": [1.706, 1.715], "OH": [1.875, 1.879], "H₂O": [2.465]}, "ωB97M-V_chemical_potential_less_that_with_no_outer_waters_kJ_per_mol": 10.9}]}, {"species": "H₂O₂", "spin": "singlet", "the_ligands'_movable_protons_are_on": {"O": 2}, "most_positive_proton": {"on": "O", "ωB97M-V_charge_e": 0.427, "B3LYP-D4_bond_length_Å": 0.975}, "ωB97M-V_most_negative_donor's_charge_e": -0.43, "ωB97M-V_levels_eV": {"highest filled": -11.226, "lowest empty": 1.436}, "ωB97M-V_dipole_D": 2.77, "ωB97M-V_SMD_solvation_energy_kJ_per_mol": -37.8, "CCSD_T1_diagnostic": 0.012, "B3LYP-D4_zero_point_energy_kJ_per_mol": 68.7, "symmetry_number": 2, "searched": {"relaxations by the learned potential": 88, "constitutions ranked by DFT": 1, "forms that DFT began to relax": 1}, "its_clusters_with_outer_waters": [{"hydrogen_bonds_given_to_the_outer_waters": 2, "hydrogen_bonds_taken_from_them": 3, "ωB97M-V_charge_on_them_e": 0.06, "ωB97M-V_chemical_potential_less_that_with_no_outer_waters_kJ_per_mol": 17.4}, {"hydrogen_bonds_given_to_the_outer_waters": 2, "hydrogen_bonds_taken_from_them": 3, "ωB97M-V_charge_on_them_e": 0.05, "ωB97M-V_chemical_potential_less_that_with_no_outer_waters_kJ_per_mol": 14.0}, {"hydrogen_bonds_given_to_the_outer_waters": 2, "hydrogen_bonds_taken_from_them": 3, "ωB97M-V_charge_on_them_e": 0.04, "ωB97M-V_chemical_potential_less_that_with_no_outer_waters_kJ_per_mol": 11.1}]}, {"species": "[MoO₂(O₂)(H₂O)₂]", "spin": "singlet", "coordination_number": 6, "shape": "irregular, and nearest to trigonal prismatic", "opposite_each_other": ["H₂O and H₂O"], "bonds_to_the_centre": [{"donor": "O of O₂", "B3LYP-D4_lengths_Å": [1.95, 1.951], "ωB97M-V_bond_orders": [0.69, 0.69]}, {"donor": "O", "B3LYP-D4_lengths_Å": [1.715, 1.717], "ωB97M-V_bond_orders": [1.62, 1.6]}, {"donor": "H₂O", "B3LYP-D4_lengths_Å": [2.21, 2.213], "ωB97M-V_bond_orders": [0.3, 0.29]}], "ωB97M-V_charges_e": {"Mo": 1.85, "O₂": -0.87, "O, on average": -0.7, "H₂O, on average": 0.21}, "most_positive_proton": {"on": "O", "ωB97M-V_charge_e": 0.446, "B3LYP-D4_bond_length_Å": 0.974}, "ωB97M-V_levels_eV": {"highest filled": -9.849, "lowest empty": 0.186}, "ωB97M-V_dipole_D": 4.83, "ωB97M-V_SMD_solvation_energy_kJ_per_mol": -141.4, "CCSD_T1_diagnostic": 0.0241, "B3LYP-D4_zero_point_energy_kJ_per_mol": 166.3, "symmetry_number": 1.0, "searched": {"relaxations by the learned potential": 264, "constitutions ranked by DFT": 40, "forms that DFT began to relax": 11}, "other_forms": [{"form": "[MoO(O₂)(OH)₂(H₂O)]", "spin": "singlet", "shape": "octahedral", "donors": {"O of O₂": 2, "O": 1, "OH": 2, "H₂O": 1}, "free_energy_above_it_with_no_outer_waters_kJ_per_mol": {"ωB97M-V": 1.2, "PBE0-D3(BJ)": 2.1, "r²SCAN-D4": 0.0, "LC-ωPBE-D3(BJ)": 1.0}}, {"form": "[MoO(O₂)(OH)₂(H₂O)₂]", "spin": "singlet", "shape": "pentagonal bipyramidal", "donors": {"O of O₂": 2, "O": 1, "H₂O": 2, "OH": 2}, "free_energy_above_it_with_no_outer_waters_kJ_per_mol": {"ωB97M-V": 10.6, "PBE0-D3(BJ)": 19.8, "r²SCAN-D4": 9.9, "LC-ωPBE-D3(BJ)": 15.3}}], "B3LYP-D4_harmonic_wavenumbers_cm⁻¹": "144 156 161 201 204 222 256 263 299 310 351 353 579 582 589 611 752 761 901 943 973 1595 1596 3714 3718 3788 3790", "B3LYP-D4_atoms_Å": "Mo 0.000 0.000 0.000; O -0.088 1.809 -0.723; O 0.677 1.763 0.489; O 1.072 -1.125 -0.726; O -1.341 -0.692 0.820; O -1.280 -0.170 -1.797; O 1.075 -0.322 1.904; H -1.645 -1.064 -1.920; H -0.832 0.050 -2.633; H 2.023 -0.103 1.867; H 1.026 -1.245 2.210", "forms_compared_with_outer_waters": {"about": "Each is from its own search, and as DFT left it. Their free energies are by ωB97M-V and the learned potential's vibrations, and are unsure by about 10 kJ/mol. ", "forms": [{"form": "[MoO₂(O₂)(H₂O)₂]", "spin": "singlet", "shape": "trigonal prismatic", "donors": {"O of O₂": 2, "O": 2, "H₂O": 2}, "free_energy_kJ_per_mol": 0}, {"form": "[MoO(O₂)(OH)₂(H₂O)₂]", "spin": "singlet", "shape": "pentagonal bipyramidal", "donors": {"O of O₂": 2, "O": 1, "H₂O": 2, "OH": 2}, "free_energy_kJ_per_mol": 25}, {"form": "[MoO(O₂)(OH)₂(H₂O)]", "spin": "singlet", "shape": "octahedral", "donors": {"O of O₂": 2, "O": 1, "OH": 2, "H₂O": 1}, "free_energy_kJ_per_mol": 42}]}, "its_clusters_with_outer_waters": [{"hydrogen_bonds_given_to_the_outer_waters": 4, "hydrogen_bonds_taken_from_them": 3, "ωB97M-V_charge_on_them_e": 0.25, "B3LYP-D4_bonds_to_the_centre_Å": {"O of O₂": [1.943, 1.943], "O": [1.71, 1.753], "H₂O": [2.158, 2.164]}, "ωB97M-V_chemical_potential_less_that_with_no_outer_waters_kJ_per_mol": -16.3}], "the_first_cluster's_B3LYP-D4_atoms_Å": "Mo 0.000 0.000 0.000; O -1.080 1.596 -0.246; O -0.402 1.606 1.017; O 1.540 -0.119 -0.829; O -0.765 -1.470 0.422; O -0.940 -0.306 -1.925; O 1.094 -0.278 1.839; H -0.673 -1.193 -2.308; H -0.741 0.395 -2.618; H 1.787 0.426 2.017; H 1.581 -1.163 1.810; O 4.161 0.343 0.080; H 3.291 0.156 -0.332; H 4.703 0.814 -0.597; O 2.354 -2.592 1.650; H 2.241 -2.812 0.700; H 3.310 -2.351 1.726; O 5.620 1.738 -1.780; H 5.307 1.479 -2.678; H 6.586 1.670 -1.798; O 4.950 -1.682 1.720; H 5.580 -2.271 1.281; H 4.768 -0.960 1.068; O 2.104 1.868 -2.689; H 1.959 1.151 -2.031; H 2.844 1.555 -3.255; O 3.653 3.709 -1.283; H 4.476 3.182 -1.344; H 2.999 3.132 -1.740; O 2.087 -2.790 -1.199; H 2.929 -2.996 -1.634; H 2.047 -1.807 -1.149; O -0.399 1.595 -3.685; H 0.549 1.763 -3.448; H -0.385 1.271 -4.598; O -0.196 -2.715 -2.778; H 0.649 -2.860 -2.290; H 0.041 -2.759 -3.717; O 4.361 1.079 -4.149; H 4.400 0.154 -4.441; H 4.562 1.603 -4.942; O 3.932 5.981 -2.813; H 3.851 5.151 -2.280; H 4.528 5.746 -3.540; O 2.981 1.558 2.196; H 3.493 1.414 3.006; H 3.555 1.228 1.459"}], "run_times": ["a search by a learned potential (OrbMol-v2, with a cheap continuum), with single points by B3LYP-D4 in C-PCM water in PySCF, 4 runs (3 to 14 atoms): 18 to 204 s each on 8 vCPUs (AMD EPYC, Intel Xeon).", "relaxation of the likeliest forms by B3LYP-D4 in C-PCM water, in PySCF, 4 runs (13 to 14 atoms): 57 to 288 s each on 8 vCPUs (AMD EPYC, Intel Xeon).", "a search by a learned potential (OrbMol-v2, with a cheap continuum), with single points and forces by B3LYP-D4 in C-PCM water in PySCF, 2 runs (16 to 17 atoms): 176 to 336 s each on 8 vCPUs (AMD EPYC).", "relaxation of the likeliest forms by B3LYP-D4 in C-PCM water, in PySCF, 2 runs (3 to 4 atoms): 17 to 22 s each on 4 vCPUs (AMD EPYC).", "vibrations by B3LYP-D4 in C-PCM water, in PySCF, 6 runs (3 to 11 atoms): 5 to 304 s each on 4 vCPUs (AMD EPYC).", "def2-TZVPD single points in PySCF, in four functionals in SMD water, and in ωB97M-V also in C-PCM and a vacuum, 15 runs (3 to 14 atoms): 11 to 432 s each on 4 vCPUs (AMD EPYC, Intel Xeon).", "vibrations by B3LYP-D4 in C-PCM water, in PySCF, 2 runs (13 to 14 atoms): 215 to 259 s each on 16 vCPUs (AMD EPYC, Intel Xeon).", "a search for forms with more bound waters by a learned potential (OrbMol-v2, with a cheap continuum), with single points by B3LYP-D4 in C-PCM water in PySCF, 2 runs (14 to 16 atoms): 39 to 49 s each on 8 vCPUs (AMD EPYC).", "a search of outer waters by a learned potential (OrbMol-v2, with a cheap continuum), 10 runs (40 to 50 atoms): 629 to 1,126 s each on 32 vCPUs (AMD EPYC).", "relaxation with outer waters by B3LYP-D4 in C-PCM water, in PySCF, 17 runs (40 to 50 atoms): 251 to 1,346 s each on 16 vCPUs (AMD EPYC, Intel Xeon).", "a search of outer waters by a learned potential (OrbMol-v2, with a cheap continuum), with a closed-shell stand-in for the centre, 7 runs (46 to 50 atoms): 725 to 1,124 s each on 32 vCPUs (AMD EPYC, Intel Xeon).", "def2-TZVPD single points in PySCF, in three functionals in SMD water, 7 runs (46 to 50 atoms): 885 to 2,250 s each on 16 vCPUs (AMD EPYC, Intel Xeon).", "vibrations with outer waters by B3LYP-D4 in C-PCM water, in PySCF, 9 runs (40 to 47 atoms): 796 to 2,656 s each on 32 vCPUs (AMD EPYC).", "def2-TZVPD single points in PySCF, in three functionals in SMD water, 3 runs (40 atoms): 822 to 1,223 s each on 8 vCPUs (AMD EPYC)."]}